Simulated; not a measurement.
{"material": "BaTiO₃/PbSnO₃ on PbSnO₃(001)", "family": "junctions of perovskite oxides", "design": {"substrate": "PbSnO3", "face": "001", "first": "BaTiO3", "second": "PbSnO3"}, "junction": "BaTiO₃/PbSnO₃ on PbSnO₃(001)", "structure": "perovskite", "substrate": "PbSnO₃", "face": "(001)", "method": {"program": "dft", "version": "0.2.0 for most permittivities and relaxations of superlattices", "settings": "PAW at 520 eV. Each layer is relaxed in r²SCAN as a strained bulk crystal. Its band edges are those of a dielectric-dependent hybrid, which is PBE0 with its share of exact exchange set once to the inverse of the layer's electronic permittivity in r²SCAN. r²SCAN adds the shifts from a finer k-mesh and from spin–orbit coupling. The potentials at the atoms of an r²SCAN superlattice line up the two layers, whose middles are held while the interfaces relax, and the barriers are the mean of its two interfaces'."}, "check_against_measurements": {"summary": "The barrier for holes was compared with five measured junctions (Schafranek et al., 2011; Treske et al., 2015; Baniecki et al., 2017; Kim et al., 2019; Hoffmann et al., 2026), which are too few for a verdict. Two of the five are photoemission values that their authors think 0.3 and 0.4 eV too small, and two more junctions were left out since laboratories disagree. Its mean error was 0.58 eV in a value, more than the measured values' mean size of 0.34 eV, and 0.43 eV in a change between two junctions, which beats predicting no change (0.73 eV) only through one of the five. Two barriers calculated as 1.1 eV were measured as 0.16 and 0.30 eV, and one calculated as −0.54 eV as 0.15 eV. HSE06, which hadn't been chosen beforehand, did better on the same five, with 0.37 eV in a value and 0.16 eV in a change. The barrier for electrons did worse than predicting no change, with a mean error of 1.2 eV on six junctions, whose values were derived from valence offsets and gaps, or from tunnelling fits that their authors call underestimates (Kim et al., 2017 and 2019; Cho et al., 2021). Alloys and the gaps are unchecked.", "properties": {"barrier for holes": {"bar": "missed, with too few cases, an error in a change of 0.43 eV, against a bar of 0.35 and 0.73 for predicting no change, and an error in a value of 0.58 eV, against a bar of 0.17", "least_change_taken_as_resolved": "0.75 eV"}}, "failed": {"barrier for electrons": "an error in a change of 0.83 eV, against a bar of 0.13 and 0.27 for predicting no change"}}, "warnings": "An alloy is one small ordered cell, the interfaces are undoped, and the atoms don't vibrate. Whether a layer could be grown, or would relax its strain, separate or take another structure, is untested. Each bulk layer keeps a centre of inversion, so a ferroelectric is calculated unpolarised. The superlattice's free planes can polarise. In five junctions with a titanate, barring their moves in the plane changed the r²SCAN line-up by up to 0.05 eV. Relaxed in the DFT code's r²SCAN, eleven alloys' lattice constants lay from 0.1% below to 0.8% above the interpolated ones, so an alloy's strains can be out by that much. Two B cations in equal amounts are in rock-salt order, whose gap may be far from a random alloy's. The layers share an AO plane at one interface and a BO₂ plane at the other, and the barriers are the mean of the two. Those planes leave no charge even where the cations' valences differ, so any electron gas is left out.", "definitions": "The barrier for electrons is the second layer's conduction edge less the first's, and that for holes is the first's valence edge less the second's. Of the four methods, the last is the result, and the only one that the check against measurements speaks of. The substrate only sets the lattice in the plane. Strain is positive under tension, against a lattice that in an alloy is interpolated linearly between calculated ones.", "barriers_from_the_first_layer_into_the_second_eV": {"r²SCAN": {"electrons": 0.395, "holes": -0.247}, "HSE06": {"electrons": 0.188, "holes": -0.406}, "dielectric-dependent hybrid": {"electrons": 0.235, "holes": -0.283}, "that hybrid with spin–orbit coupling": {"electrons": 0.205, "holes": -0.266}}, "calculated_alignment": "staggered (type II)", "layers": [{"material": "BaTiO₃", "is_an_ordered_model_of_an_alloy": false, "strains_along_the_cell_vectors_in_the_plane_percent": [1.95, 1.95], "principal_strains_in_the_plane_percent": [1.95, 1.95], "strain_along_the_growth_percent": -1.32, "mean_bonds_A": {"Ti–O": 2.014}, "mean_B_O_B_angles_degrees": {"in the plane": 180.0, "across the plane": 180.0}, "electronic_permittivity_r2scan": 6.08, "share_of_exact_exchange": 0.164, "orbitals_of_the_edges_r2scan": {"valence": {"O 2p": 0.998}, "conduction": {"Ti 3d": 1.0}}, "gap_eV": {"r²SCAN": 2.044, "HSE06": 3.096, "dielectric-dependent hybrid": 3.07, "that hybrid with spin–orbit coupling": 3.064}, "structure_before_relaxing_A": {"symbols": ["O", "O", "O", "O", "O", "O", "O", "O", "O", "O", "O", "O", "Ti", "Ti", "Ti", "Ti", "Ba", "Ba", "Ba", "Ba"], "cell": [[5.759, 0.0, 0.0], [0.0, 5.759, 0.0], [0.0, 0.0, 7.896102]], "positions": [[1.295775, 1.583725, -0.197425], [4.175275, 1.295775, 0.197425], [1.583725, 4.463225, -0.197425], [4.463225, 4.175275, 0.197425], [0.287918, 0.0, 1.974026], [2.591582, 2.8795, 1.974026], [1.295775, 1.583725, 4.145476], [4.175275, 1.295775, 3.750626], [1.583725, 4.463225, 4.145476], [4.463225, 4.175275, 3.750626], [-0.287918, 0.0, 5.922077], [3.167418, 2.8795, 5.922077], [0.0, 0.0, 0.0], [2.8795, 2.8795, 0.0], [0.0, 0.0, 3.948051], [2.8795, 2.8795, 3.948051], [2.8795, 0.0, 1.974026], [0.0, 2.8795, 1.974026], [2.8795, 0.0, 5.922077], [0.0, 2.8795, 5.922077]]}, "structure_after_relaxing_A": {"symbols": ["O", "O", "O", "O", "O", "O", "O", "O", "O", "O", "O", "O", "Ti", "Ti", "Ti", "Ti", "Ba", "Ba", "Ba", "Ba"], "cell": [[5.759, 0.0, 0.0], [0.0, 5.759, 0.0], [0.0, 0.0, 7.88232]], "positions": [[1.439826, 1.439786, 7.882144], [4.319326, 1.439714, 0.000175], [1.439674, 4.319286, 7.882144], [4.319174, 4.319214, 0.000175], [0.000261, -2.7e-05, 1.97058], [2.879239, 2.879473, 1.97058], [1.439826, 1.439786, 3.941335], [4.319326, 1.439714, 3.940984], [1.439674, 4.319286, 3.941335], [4.319174, 4.319214, 3.940984], [5.758739, 2.7e-05, 5.91174], [2.879761, 2.879527, 5.91174], [-0.0, 0.0, 0.0], [2.8795, 2.8795, 0.0], [-0.0, 0.0, 3.94116], [2.8795, 2.8795, 3.94116], [2.879499, -5e-06, 1.97058], [1e-06, 2.879495, 1.97058], [2.879501, 5e-06, 5.91174], [-1e-06, 2.879505, 5.91174]]}}, {"material": "PbSnO₃", "is_an_ordered_model_of_an_alloy": false, "strains_along_the_cell_vectors_in_the_plane_percent": [0.0, 0.0], "principal_strains_in_the_plane_percent": [0.0, 0.0], "strain_along_the_growth_percent": -0.24, "mean_bonds_A": {"Sn–O": 2.066}, "mean_B_O_B_angles_degrees": {"in the plane": 160.4, "across the plane": 159.3}, "electronic_permittivity_r2scan": 5.58, "share_of_exact_exchange": 0.179, "orbitals_of_the_edges_r2scan": {"valence": {"O 2p": 0.794, "Pb 6s": 0.194, "Pb 6p": 0.005}, "conduction": {"O 2s": 0.125, "O 2p": 0.263, "Sn 5s": 0.56, "Pb 6s": 0.045, "Pb 6p": 0.006}}, "gap_eV": {"r²SCAN": 2.191, "HSE06": 2.878, "dielectric-dependent hybrid": 3.022, "that hybrid with spin–orbit coupling": 3.003}, "structure_before_relaxing_A": {"symbols": ["O", "O", "O", "O", "O", "O", "O", "O", "O", "O", "O", "O", "Sn", "Sn", "Sn", "Sn", "Pb", "Pb", "Pb", "Pb"], "cell": [[5.759, 0.0, 0.0], [0.0, 5.759, 0.0], [0.0, 0.0, 8.144]], "positions": [[1.295775, 1.583725, -0.203611], [4.175275, 1.295775, 0.203611], [1.583725, 4.463225, -0.203611], [4.463225, 4.175275, 0.203611], [0.287934, 0.0, 2.036], [2.591566, 2.8795, 2.036], [1.295775, 1.583725, 4.275611], [4.175275, 1.295775, 3.868389], [1.583725, 4.463225, 4.275611], [4.463225, 4.175275, 3.868389], [-0.287934, 0.0, 6.108], [3.167434, 2.8795, 6.108], [0.0, 0.0, 0.0], [2.8795, 2.8795, 0.0], [0.0, 0.0, 4.072], [2.8795, 2.8795, 4.072], [2.8795, 0.0, 2.036], [0.0, 2.8795, 2.036], [2.8795, 0.0, 6.108], [0.0, 2.8795, 6.108]]}, "structure_after_relaxing_A": {"symbols": ["O", "O", "O", "O", "O", "O", "O", "O", "O", "O", "O", "O", "Sn", "Sn", "Sn", "Sn", "Pb", "Pb", "Pb", "Pb"], "cell": [[5.759, 0.0, 0.0], [0.0, 5.759, 0.0], [0.0, 0.0, 8.124748]], "positions": [[1.300225, 1.57681, 7.831419], [4.179725, 1.30269, 0.293329], [1.579275, 4.45631, 7.831419], [4.458775, 4.18219, 0.293329], [0.369822, 0.029134, 2.031187], [2.509678, 2.908634, 2.031187], [1.300225, 1.57681, 4.355703], [4.179725, 1.30269, 3.769045], [1.579275, 4.45631, 4.355703], [4.458775, 4.18219, 3.769045], [5.389178, -0.029134, 6.093561], [3.249322, 2.850366, 6.093561], [0.0, -0.0, 0.0], [2.8795, 2.8795, 0.0], [0.0, -0.0, 4.062374], [2.8795, 2.8795, 4.062374], [2.92934, -0.06949, 2.031187], [-0.04984, 2.81001, 2.031187], [2.82966, 0.06949, 6.093561], [0.04984, 2.94899, 6.093561]]}}], "superlattice": {"thicknesses_A": {"BaTiO₃": 21.7, "PbSnO₃": 26.4}, "atoms_held": [1, 3, 6, 8, 11, 14, 17, 20, 23, 26, 29, 31, 34, 36, 39, 42, 45, 48, 51, 53, 56, 59, 63, 66, 70, 73, 76, 79, 82, 85, 89, 92, 95, 98, 102, 105, 108, 111, 115, 118], "structure_before_relaxing_A": {"symbols": ["O", "O", "O", "O", "O", "O", "O", "O", "O", "O", "O", "O", "O", "O", "O", "O", "O", "O", "O", "O", "O", "O", "O", "O", "O", "O", "O", "O", "O", "O", "O", "O", "O", "Ti", "Ti", "Ti", "Ti", "Ti", "Ti", "Ti", "Ti", "Ti", "Ti", "Ti", "Ba", "Ba", "Ba", "Ba", "Ba", "Ba", "Ba", "Ba", "Ba", "Ba", "Ba", "O", "O", "O", "O", "O", "O", "O", "O", "O", "O", "O", "O", "O", "O", "O", "O", "O", "O", "O", "O", "O", "O", "O", "O", "O", "O", "O", "O", "O", "O", "O", "O", "O", "O", "O", "O", "O", "O", "O", "Sn", "Sn", "Sn", "Sn", "Sn", "Sn", "Sn", "Sn", "Sn", "Sn", "Sn", "Sn", "Sn", "Pb", "Pb", "Pb", "Pb", "Pb", "Pb", "Pb", "Pb", "Pb", "Pb", "Pb", "Pb", "Pb"], "cell": [[5.759, 0.0, 0.0], [0.0, 5.759, 0.0], [0.0, 0.0, 48.081811]], "positions": [[1.439826, 1.439786, 48.081635], [1.439826, 1.439786, 7.882144], [1.439826, 1.439786, 15.764464], [4.319326, 1.439714, 7.882495], [4.319326, 1.439714, 15.764815], [1.439674, 4.319286, 48.081635], [1.439674, 4.319286, 7.882144], [1.439674, 4.319286, 15.764464], [4.319174, 4.319214, 7.882495], [4.319174, 4.319214, 15.764815], [0.000261, 5.758973, 1.97058], [0.000261, 5.758973, 9.8529], [0.000261, 5.758973, 17.73522], [2.879239, 2.879473, 1.97058], [2.879239, 2.879473, 9.8529], [2.879239, 2.879473, 17.73522], [1.439826, 1.439786, 3.941335], [1.439826, 1.439786, 11.823655], [1.439826, 1.439786, 19.705975], [4.319326, 1.439714, 3.940984], [4.319326, 1.439714, 11.823304], [4.319326, 1.439714, 19.705624], [1.439674, 4.319286, 3.941335], [1.439674, 4.319286, 11.823655], [1.439674, 4.319286, 19.705975], [4.319174, 4.319214, 3.940984], [4.319174, 4.319214, 11.823304], [4.319174, 4.319214, 19.705624], [5.758739, 2.7e-05, 5.91174], [5.758739, 2.7e-05, 13.79406], [2.879761, 2.879527, 5.91174], [2.879761, 2.879527, 13.79406], [2.879761, 2.879527, 21.67638], [0.0, 0.0, 0.0], [0.0, 0.0, 7.88232], [0.0, 0.0, 15.76464], [2.8795, 2.8795, 7.88232], [2.8795, 2.8795, 15.76464], [0.0, 0.0, 3.94116], [0.0, 0.0, 11.82348], [0.0, 0.0, 19.7058], [2.8795, 2.8795, 3.94116], [2.8795, 2.8795, 11.82348], [2.8795, 2.8795, 19.7058], [2.879499, 5.758995, 1.97058], [2.879499, 5.758995, 9.8529], [2.879499, 5.758995, 17.73522], [1e-06, 2.879495, 1.97058], [1e-06, 2.879495, 9.8529], [1e-06, 2.879495, 17.73522], [2.879501, 5e-06, 5.91174], [2.879501, 5e-06, 13.79406], [5.758999, 2.879505, 5.91174], [5.758999, 2.879505, 13.79406], [5.758999, 2.879505, 21.67638], [1.300225, 1.57681, 23.414238], [1.300225, 1.57681, 31.538986], [1.300225, 1.57681, 39.663734], [4.179725, 1.30269, 24.000896], [4.179725, 1.30269, 32.125644], [4.179725, 1.30269, 40.250392], [4.179725, 1.30269, 0.293329], [1.579275, 4.45631, 23.414238], [1.579275, 4.45631, 31.538986], [1.579275, 4.45631, 39.663734], [4.458775, 4.18219, 24.000896], [4.458775, 4.18219, 32.125644], [4.458775, 4.18219, 40.250392], [4.458775, 4.18219, 0.293329], [0.369822, 0.029134, 25.738754], [0.369822, 0.029134, 33.863502], [0.369822, 0.029134, 41.98825], [2.509678, 2.908634, 25.738754], [2.509678, 2.908634, 33.863502], [2.509678, 2.908634, 41.98825], [1.300225, 1.57681, 28.06327], [1.300225, 1.57681, 36.188018], [1.300225, 1.57681, 44.312766], [4.179725, 1.30269, 27.476612], [4.179725, 1.30269, 35.60136], [4.179725, 1.30269, 43.726108], [1.579275, 4.45631, 28.06327], [1.579275, 4.45631, 36.188018], [1.579275, 4.45631, 44.312766], [4.458775, 4.18219, 27.476612], [4.458775, 4.18219, 35.60136], [4.458775, 4.18219, 43.726108], [5.389178, 5.729866, 21.67638], [5.389178, 5.729866, 29.801128], [5.389178, 5.729866, 37.925876], [5.389178, 5.729866, 46.050624], [3.249322, 2.850366, 29.801128], [3.249322, 2.850366, 37.925876], [3.249322, 2.850366, 46.050624], [0.0, 0.0, 23.707567], [0.0, 0.0, 31.832315], [0.0, 0.0, 39.957063], [2.8795, 2.8795, 23.707567], [2.8795, 2.8795, 31.832315], [2.8795, 2.8795, 39.957063], [2.8795, 2.8795, -0.0], [0.0, 0.0, 27.769941], [0.0, 0.0, 35.894689], [0.0, 0.0, 44.019437], [2.8795, 2.8795, 27.769941], [2.8795, 2.8795, 35.894689], [2.8795, 2.8795, 44.019437], [2.92934, 5.68951, 25.738754], [2.92934, 5.68951, 33.863502], [2.92934, 5.68951, 41.98825], [5.70916, 2.81001, 25.738754], [5.70916, 2.81001, 33.863502], [5.70916, 2.81001, 41.98825], [2.82966, 0.06949, 21.67638], [2.82966, 0.06949, 29.801128], [2.82966, 0.06949, 37.925876], [2.82966, 0.06949, 46.050624], [0.04984, 2.94899, 29.801128], [0.04984, 2.94899, 37.925876], [0.04984, 2.94899, 46.050624]]}, "structure_after_relaxing_A": {"symbols": ["O", "O", "O", "O", "O", "O", "O", "O", "O", "O", "O", "O", "O", "O", "O", "O", "O", "O", "O", "O", "O", "O", "O", "O", "O", "O", "O", "O", "O", "O", "O", "O", "O", "Ti", "Ti", "Ti", "Ti", "Ti", "Ti", "Ti", "Ti", "Ti", "Ti", "Ti", "Ba", "Ba", "Ba", "Ba", "Ba", "Ba", "Ba", "Ba", "Ba", "Ba", "Ba", "O", "O", "O", "O", "O", "O", "O", "O", "O", "O", "O", "O", "O", "O", "O", "O", "O", "O", "O", "O", "O", "O", "O", "O", "O", "O", "O", "O", "O", "O", "O", "O", "O", "O", "O", "O", "O", "O", "O", "Sn", "Sn", "Sn", "Sn", "Sn", "Sn", "Sn", "Sn", "Sn", "Sn", "Sn", "Sn", "Sn", "Pb", "Pb", "Pb", "Pb", "Pb", "Pb", "Pb", "Pb", "Pb", "Pb", "Pb", "Pb", "Pb"], "cell": [[5.759, 0.0, 0.0], [0.0, 5.759, 0.0], [0.0, 0.0, 48.081811]], "positions": [[1.437319, 1.390317, 47.959482], [1.439826, 1.439786, 7.882144], [1.368885, 1.394476, 15.76746], [4.319326, 1.439714, 7.882495], [4.250048, 1.483149, 15.776547], [1.463273, 4.359781, 47.953525], [1.439674, 4.319286, 7.882144], [1.370596, 4.361001, 15.762251], [4.319174, 4.319214, 7.882495], [4.25145, 4.276152, 15.772596], [0.047127, 5.736969, 1.962696], [0.000261, 5.758973, 9.8529], [-0.03561, 5.74746, 17.742425], [2.851772, 2.835598, 2.004235], [2.879239, 2.879473, 9.8529], [2.81088, 2.884704, 17.73212], [1.400456, 1.370409, 3.960503], [1.439826, 1.439786, 11.823655], [1.369212, 1.387638, 19.714509], [4.368426, 1.369521, 3.934054], [4.319326, 1.439714, 11.823304], [4.251934, 1.480594, 19.657379], [1.48649, 4.252085, 3.958816], [1.439674, 4.319286, 11.823655], [1.364454, 4.349215, 19.732285], [4.280478, 4.250531, 3.935651], [4.319174, 4.319214, 11.823304], [4.239373, 4.276481, 19.684728], [5.755118, -0.025295, 5.926757], [5.758739, 2.7e-05, 13.79406], [2.887346, 2.854044, 5.921607], [2.879761, 2.879527, 13.79406], [2.929977, 2.766341, 21.650205], [-0.090483, 0.039864, -0.043308], [0.0, 0.0, 7.88232], [0.152951, -0.002787, 15.76744], [2.8795, 2.8795, 7.88232], [3.029606, 2.880755, 15.772053], [0.004062, 0.155319, 3.930095], [0.0, 0.0, 11.82348], [0.164245, 0.002408, 19.698322], [2.881231, 3.033265, 3.954696], [2.8795, 2.8795, 11.82348], [3.034138, 2.893952, 19.700541], [2.856422, 5.78442, 1.966564], [2.879499, 5.758995, 9.8529], [2.941835, 5.761391, 17.740783], [0.015881, 2.925698, 1.970186], [1e-06, 2.879495, 9.8529], [0.059839, 2.877418, 17.73031], [2.882131, 0.030888, 5.933518], [2.879501, 5e-06, 13.79406], [5.759882, 2.909152, 5.933785], [5.758999, 2.879505, 13.79406], [5.808122, 2.907028, 21.654672], [1.256209, 1.611309, 23.67832], [1.300225, 1.57681, 31.538986], [1.287301, 1.58594, 39.675975], [4.120112, 1.228418, 23.801086], [4.179725, 1.30269, 32.125644], [4.160702, 1.284031, 40.237558], [4.385205, 1.406633, 0.038204], [1.639853, 4.507811, 23.503856], [1.579275, 4.45631, 31.538986], [1.59686, 4.473083, 39.683351], [4.510245, 4.119002, 23.847294], [4.458775, 4.18219, 32.125644], [4.482882, 4.154389, 40.236107], [4.398551, 4.334862, 0.044171], [0.302423, -0.174164, 25.75279], [0.369822, 0.029134, 33.863502], [0.355906, 0.02507, 41.981021], [2.587633, 3.041228, 25.753868], [2.509678, 2.908634, 33.863502], [2.533835, 2.895787, 41.978533], [1.260188, 1.617773, 27.977756], [1.300225, 1.57681, 36.188018], [1.297626, 1.570422, 44.284759], [4.129465, 1.256174, 27.510247], [4.179725, 1.30269, 35.60136], [4.159782, 1.272641, 43.754388], [1.61197, 4.491642, 28.041615], [1.579275, 4.45631, 36.188018], [1.621586, 4.489754, 44.220229], [4.514389, 4.127193, 27.576184], [4.458775, 4.18219, 35.60136], [4.53049, 4.107518, 43.827384], [5.539366, 5.775413, 21.644341], [5.396619, 5.723958, 29.809011], [5.389178, 5.729866, 37.925876], [5.679924, 5.661182, 46.081007], [3.2413, 2.829781, 29.810131], [3.249322, 2.850366, 37.925876], [3.191775, 2.883036, 46.019842], [0.024381, -0.002098, 23.712561], [0.0, 0.0, 31.832315], [-0.011548, -0.001689, 39.952146], [2.868063, 2.87243, 23.715644], [2.8795, 2.8795, 31.832315], [2.883644, 2.87756, 39.949463], [2.881714, 2.884438, -0.054986], [-0.021322, 0.015419, 27.782849], [0.0, 0.0, 35.894689], [-0.015493, 0.007498, 44.01299], [2.895351, 2.875293, 27.785802], [2.8795, 2.8795, 35.894689], [2.862646, 2.865304, 44.00329], [2.830007, 5.637891, 25.701152], [2.92934, 5.68951, 33.863502], [2.869925, 5.694352, 41.994836], [5.767088, 2.941363, 25.757681], [5.70916, 2.81001, 33.863502], [5.709768, 2.808438, 41.988744], [3.051077, 0.124607, 21.633457], [2.837699, 0.080945, 29.800703], [2.82966, 0.06949, 37.925876], [2.603146, 0.033449, 46.094964], [0.03558, 2.980343, 29.792083], [0.04984, 2.94899, 37.925876], [-0.084296, 3.061684, 46.06927]]}}, "run_times": ["r²SCAN relaxation of a strained layer in the DFT code, 4 runs (20 atoms): 34 to 63 s each on 16 vCPUs (AMD EPYC).", "r²SCAN bands and permittivity of a strained layer in the DFT code, 2 runs (20 atoms): 60 to 135 s each on 16 vCPUs (AMD EPYC).", "r²SCAN, HSE06, dielectric-dependent hybrid and spin–orbit levels of a strained layer in the DFT code, 2 runs (20 atoms): 134 to 162 s each on 16 vCPUs (AMD EPYC).", "r²SCAN relaxation of the superlattice (120 atoms): 419 s on 16 vCPUs (Intel Xeon)."]}